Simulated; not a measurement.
{"series": "Core levels of the products of the adsorption of PhSH on the metals, nitrides and oxides that meet in selective deposition", "what_changes": "the surface", "about": "These values are gathered from the members' own records, and the series may have further members that aren't given here. A pair of members is compared in the methods that have both. The methods disagree on it if two put it in opposite orders, each by more than any stated margin, and it's otherwise too close to tell if one is within that margin. Signs are counted likewise. A percentage is null where the mean size is within the margin. Agreement between methods doesn't show that they're right.", "quantities": [{"quantity": "S 2p3/2 binding energy from the Fermi level, in eV", "methods_and_checks": ["Plane-wave PAW DFT in VASP 6.6.1, as the difference of total energies with and without a core hole, corrected on a surface for the hole's periodic images. Each functional takes the same structure, which r²SCAN+rVV10 in our DFT code relaxed, mostly from a learned potential's proposal. Each element's binding energies are tied to one measured line, so the functionals' agreement on their size shows little, and it's their changes between members that test them. The runs have a frozen core, and on our test molecules r²SCAN's 2p shifts of Al, Si, P and S were on average 6 to 7% larger than all-electron PySCF's, by up to 0.6 eV, and some metals' were off by as large a share or more. A small shift whose initial- and final-state parts nearly cancel can be off by a larger one. A member with unlike atoms of an element gives the sort that its note names. Unless the quantity names an element, that atom can be of another element from one member to the next, as the one that binds comes first. Outside metals each face has its own zero, its vacuum level, so a change of binding energy between faces includes that of their potentials, and spectra wouldn't show it as it stands. Members can differ in their site and coverage, and their own records have the known errors."], "members": [{"member": "bare Co(0001)", "note": "2p3/2 of S in C6H5S, bonded to C, and to 2 Co of the surface; its sort is unchecked against measurements", "r²SCAN": 162.29, "RPBE": 162.33, "PBEsol": 162.38}, {"member": "bare Ru(0001)", "note": "2p3/2 of S in C6H5S, bonded to C, and to 2 Ru of the surface; its sort is unchecked against measurements", "r²SCAN": 162.4, "RPBE": 162.45, "PBEsol": 162.53}, {"member": "Ru(0001), with a quarter layer of O in hcp hollows (2×2)", "note": "2p3/2 of S in C6H5S, bonded to C, and to 2 Ru of the surface; its sort is unchecked against measurements", "r²SCAN": 162.15, "RPBE": 162.23, "PBEsol": 162.31}, {"member": "bare Mo(110)", "note": "2p3/2 of S in C6H5S, bonded to C, and to 3 Mo of the surface; its sort is unchecked against measurements", "r²SCAN": 162.82, "RPBE": 162.85, "PBEsol": 162.91}, {"member": "bare W(110)", "note": "2p3/2 of S in C6H5S, bonded to C, and to 3 W of the surface; its sort is unchecked against measurements", "r²SCAN": 163.03, "RPBE": 163.07, "PBEsol": 163.12}], "agreement": {"margin": 0.1, "all methods": {"on_each_member's_sign": {"agree": 5, "disagree": 0}, "on_each_pair's_order": {"agree": 9, "disagree": 0, "too_close_to_tell": 1}}, "RPBE against r²SCAN": {"on_each_member's_sign": {"agree": 5, "disagree": 0}, "on_each_pair's_order": {"agree": 9, "disagree": 0, "too_close_to_tell": 1}, "mean_difference": 0.048, "mean_absolute_difference_as_percent_of_the_mean_size": 0.0, "mean_absolute_difference_in_changes_between_members_as_percent_of_their_mean_size": 4.8}, "PBEsol against r²SCAN": {"on_each_member's_sign": {"agree": 5, "disagree": 0}, "on_each_pair's_order": {"agree": 9, "disagree": 0, "too_close_to_tell": 1}, "mean_difference": 0.112, "mean_absolute_difference_as_percent_of_the_mean_size": 0.1, "mean_absolute_difference_in_changes_between_members_as_percent_of_their_mean_size": 7.9}}}, {"quantity": "shift from free PhSH's S bonded to H and C, in eV", "methods_and_checks": ["Plane-wave PAW DFT in VASP 6.6.1, as the difference of total energies with and without a core hole, corrected on a surface for the hole's periodic images. Each functional takes the same structure, which r²SCAN+rVV10 in our DFT code relaxed, mostly from a learned potential's proposal. Each element's binding energies are tied to one measured line, so the functionals' agreement on their size shows little, and it's their changes between members that test them. The runs have a frozen core, and on our test molecules r²SCAN's 2p shifts of Al, Si, P and S were on average 6 to 7% larger than all-electron PySCF's, by up to 0.6 eV, and some metals' were off by as large a share or more. A small shift whose initial- and final-state parts nearly cancel can be off by a larger one. A member with unlike atoms of an element gives the sort that its note names. Unless the quantity names an element, that atom can be of another element from one member to the next, as the one that binds comes first. Outside metals each face has its own zero, its vacuum level, so a change of binding energy between faces includes that of their potentials, and spectra wouldn't show it as it stands. Members can differ in their site and coverage, and their own records have the known errors."], "members": [{"member": "bare Co(0001)", "note": "2p3/2 of S in C6H5S, bonded to C, and to 2 Co of the surface; counted from free PhSH's S bonded to H and C; its sort is unchecked against measurements", "r²SCAN": -2.1, "RPBE": -2.24, "PBEsol": -1.96}, {"member": "bare Ru(0001)", "note": "2p3/2 of S in C6H5S, bonded to C, and to 2 Ru of the surface; counted from free PhSH's S bonded to H and C; its sort is unchecked against measurements", "r²SCAN": -1.96, "RPBE": -2.03, "PBEsol": -1.74}, {"member": "Ru(0001), with a quarter layer of O in hcp hollows (2×2)", "note": "2p3/2 of S in C6H5S, bonded to C, and to 2 Ru of the surface; counted from free PhSH's S bonded to H and C; its sort is unchecked against measurements", "r²SCAN": -2.05, "RPBE": -2.1, "PBEsol": -1.82}, {"member": "bare Mo(110)", "note": "2p3/2 of S in C6H5S, bonded to C, and to 3 Mo of the surface; counted from free PhSH's S bonded to H and C; its sort is unchecked against measurements", "r²SCAN": -1.95, "RPBE": -2.06, "PBEsol": -1.78}, {"member": "bare W(110)", "note": "2p3/2 of S in C6H5S, bonded to C, and to 3 W of the surface; counted from free PhSH's S bonded to H and C; its sort is unchecked against measurements", "r²SCAN": -1.46, "RPBE": -1.6, "PBEsol": -1.4}], "agreement": {"margin": 0.1, "all methods": {"on_each_member's_sign": {"agree": 5, "disagree": 0}, "on_each_pair's_order": {"agree": 6, "disagree": 0, "too_close_to_tell": 4}}, "RPBE against r²SCAN": {"on_each_member's_sign": {"agree": 5, "disagree": 0}, "on_each_pair's_order": {"agree": 6, "disagree": 0, "too_close_to_tell": 4}, "mean_difference": -0.102, "mean_absolute_difference_as_percent_of_the_mean_size": 5.4, "mean_absolute_difference_in_changes_between_members_as_percent_of_their_mean_size": 18.1}, "PBEsol against r²SCAN": {"on_each_member's_sign": {"agree": 5, "disagree": 0}, "on_each_pair's_order": {"agree": 6, "disagree": 0, "too_close_to_tell": 4}, "mean_difference": 0.164, "mean_absolute_difference_as_percent_of_the_mean_size": 8.6, "mean_absolute_difference_in_changes_between_members_as_percent_of_their_mean_size": 30.4}}}, {"quantity": "C 1s binding energy from the Fermi level, in eV", "methods_and_checks": ["Plane-wave PAW DFT in VASP 6.6.1, as the difference of total energies with and without a core hole, corrected on a surface for the hole's periodic images. Each functional takes the same structure, which r²SCAN+rVV10 in our DFT code relaxed, mostly from a learned potential's proposal. Each element's binding energies are tied to one measured line, so the functionals' agreement on their size shows little, and it's their changes between members that test them. The runs have a frozen core, and on our test molecules r²SCAN's 2p shifts of Al, Si, P and S were on average 6 to 7% larger than all-electron PySCF's, by up to 0.6 eV, and some metals' were off by as large a share or more. A small shift whose initial- and final-state parts nearly cancel can be off by a larger one. A member with unlike atoms of an element gives the sort that its note names. Unless the quantity names an element, that atom can be of another element from one member to the next, as the one that binds comes first. Outside metals each face has its own zero, its vacuum level, so a change of binding energy between faces includes that of their potentials, and spectra wouldn't show it as it stands. Members can differ in their site and coverage, and their own records have the known errors."], "members": [{"member": "bare Co(0001)", "note": "1s of C in C6H5S, bonded to H and 2 C, and to Co of the surface; the mean of 2 at 284.29 and 2 at 284.67 in r²SCAN; its sort is unchecked against measurements", "r²SCAN": 284.48, "RPBE": 284.48, "PBEsol": 284.55}, {"member": "bare Ru(0001)", "note": "1s of C in C6H5S, bonded to H and 2 C, and to Ru of the surface; the mean of 2 at 284.20 and 2 at 284.50 in r²SCAN; its sort is unchecked against measurements", "r²SCAN": 284.35, "RPBE": 284.34, "PBEsol": 284.44}, {"member": "Ru(0001), with a quarter layer of O in hcp hollows (2×2)", "note": "1s of C in C6H5S, bonded to 2 C and S, and to Ru of the surface; its sort is unchecked against measurements", "r²SCAN": 284.2, "RPBE": 284.24, "PBEsol": 284.39}, {"member": "bare Mo(110)", "note": "1s of C in C6H5S, bonded to H and 2 C, and to 2 Mo of the surface; its sort is unchecked against measurements", "r²SCAN": 284.52, "RPBE": 284.54, "PBEsol": 284.65}, {"member": "bare W(110)", "note": "1s of C in C6H5S, bonded to H and 2 C, and to 2 W of the surface; its sort is unchecked against measurements", "r²SCAN": 284.62, "RPBE": 284.65, "PBEsol": 284.76}]}, {"quantity": "shift from free PhSH's C bonded to H and 2 C, in eV", "methods_and_checks": ["Plane-wave PAW DFT in VASP 6.6.1, as the difference of total energies with and without a core hole, corrected on a surface for the hole's periodic images. Each functional takes the same structure, which r²SCAN+rVV10 in our DFT code relaxed, mostly from a learned potential's proposal. Each element's binding energies are tied to one measured line, so the functionals' agreement on their size shows little, and it's their changes between members that test them. The runs have a frozen core, and on our test molecules r²SCAN's 2p shifts of Al, Si, P and S were on average 6 to 7% larger than all-electron PySCF's, by up to 0.6 eV, and some metals' were off by as large a share or more. A small shift whose initial- and final-state parts nearly cancel can be off by a larger one. A member with unlike atoms of an element gives the sort that its note names. Unless the quantity names an element, that atom can be of another element from one member to the next, as the one that binds comes first. Outside metals each face has its own zero, its vacuum level, so a change of binding energy between faces includes that of their potentials, and spectra wouldn't show it as it stands. Members can differ in their site and coverage, and their own records have the known errors."], "members": [{"member": "bare Co(0001)", "note": "1s of C in C6H5S, bonded to H and 2 C, and to Co of the surface; the mean of 2 at -1.06 and 2 at -0.58 in r²SCAN; counted from free PhSH's C bonded to H and 2 C (the mean of 2 such atoms, at 290.37 eV in r²SCAN) and free PhSH's C bonded to H and 2 C (the mean of 2 such atoms, at 290.26 eV in r²SCAN); its sort is unchecked against measurements", "r²SCAN": -0.82, "RPBE": -0.95, "PBEsol": -0.73}, {"member": "bare Ru(0001)", "note": "1s of C in C6H5S, bonded to H and 2 C, and to Ru of the surface; the mean of 2 at -1.12 and 2 at -0.54 in r²SCAN; counted from free PhSH's C bonded to H and 2 C (the mean of 2 such atoms, at 290.37 eV in r²SCAN) and free PhSH's C bonded to H and 2 C (the one at 290.09 eV in r²SCAN, 1.39 and 1.39 Å from its heavy neighbours); its sort is unchecked against measurements. Of its like atoms that share a line, only the one with the hole gives the shift. They differ in the gas, so a step to another member can include a change of atom.", "r²SCAN": -0.83, "RPBE": -0.91, "PBEsol": -0.69}, {"member": "Ru(0001), with a quarter layer of O in hcp hollows (2×2)", "note": "1s of C in C6H5S, bonded to H and 2 C, and to Ru of the surface; the mean of 3 at -1.28 and 1 at -0.71 in r²SCAN; counted from free PhSH's C bonded to H and 2 C (the mean of 2 such atoms, at 290.37 eV in r²SCAN) and free PhSH's C bonded to H and 2 C (the mean of 2 such atoms, at 290.26 eV in r²SCAN); its sort is unchecked against measurements. Of its like atoms that share a line, only the one with the hole gives the shift. They differ in the gas, so a step to another member can include a change of atom.", "r²SCAN": -1.14, "RPBE": -1.18, "PBEsol": -0.97}, {"member": "bare Mo(110)", "note": "1s of C in C6H5S, bonded to H and 2 C, and to 2 Mo of the surface; counted from free PhSH's C bonded to H and 2 C (the one at 290.09 eV in r²SCAN, 1.39 and 1.39 Å from its heavy neighbours); its sort is unchecked against measurements", "r²SCAN": -0.94, "RPBE": -1.01, "PBEsol": -0.77}, {"member": "bare W(110)", "note": "1s of C in C6H5S, bonded to H and 2 C, and to 2 W of the surface; counted from free PhSH's C bonded to H and 2 C (the one at 290.09 eV in r²SCAN, 1.39 and 1.39 Å from its heavy neighbours); its sort is unchecked against measurements", "r²SCAN": -0.56, "RPBE": -0.66, "PBEsol": -0.49}], "agreement": {"margin": 0.1, "all methods": {"on_each_member's_sign": {"agree": 5, "disagree": 0}, "on_each_pair's_order": {"agree": 7, "disagree": 0, "too_close_to_tell": 3}}, "RPBE against r²SCAN": {"on_each_member's_sign": {"agree": 5, "disagree": 0}, "on_each_pair's_order": {"agree": 7, "disagree": 0, "too_close_to_tell": 3}, "mean_difference": -0.084, "mean_absolute_difference_as_percent_of_the_mean_size": 9.8, "mean_absolute_difference_in_changes_between_members_as_percent_of_their_mean_size": 16.4}, "PBEsol against r²SCAN": {"on_each_member's_sign": {"agree": 5, "disagree": 0}, "on_each_pair's_order": {"agree": 7, "disagree": 0, "too_close_to_tell": 3}, "mean_difference": 0.128, "mean_absolute_difference_as_percent_of_the_mean_size": 14.9, "mean_absolute_difference_in_changes_between_members_as_percent_of_their_mean_size": 21.9}}}, {"quantity": "shift from free PhSH's C bonded to 2 C and S, in eV", "methods_and_checks": ["Plane-wave PAW DFT in VASP 6.6.1, as the difference of total energies with and without a core hole, corrected on a surface for the hole's periodic images. Each functional takes the same structure, which r²SCAN+rVV10 in our DFT code relaxed, mostly from a learned potential's proposal. Each element's binding energies are tied to one measured line, so the functionals' agreement on their size shows little, and it's their changes between members that test them. The runs have a frozen core, and on our test molecules r²SCAN's 2p shifts of Al, Si, P and S were on average 6 to 7% larger than all-electron PySCF's, by up to 0.6 eV, and some metals' were off by as large a share or more. A small shift whose initial- and final-state parts nearly cancel can be off by a larger one. A member with unlike atoms of an element gives the sort that its note names. Unless the quantity names an element, that atom can be of another element from one member to the next, as the one that binds comes first. Outside metals each face has its own zero, its vacuum level, so a change of binding energy between faces includes that of their potentials, and spectra wouldn't show it as it stands. Members can differ in their site and coverage, and their own records have the known errors."], "members": [{"member": "bare Co(0001)", "note": "1s of C in C6H5S, bonded to 2 C and S, and to Co of the surface; counted from free PhSH's C bonded to 2 C and S; its sort is unchecked against measurements", "r²SCAN": -1.49, "RPBE": -1.61, "PBEsol": -1.4}, {"member": "bare Ru(0001)", "note": "1s of C in C6H5S, bonded to 2 C and S, and to Ru of the surface; counted from free PhSH's C bonded to 2 C and S; its sort is unchecked against measurements", "r²SCAN": -1.43, "RPBE": -1.49, "PBEsol": -1.27}, {"member": "Ru(0001), with a quarter layer of O in hcp hollows (2×2)", "note": "1s of C in C6H5S, bonded to 2 C and S, and to Ru of the surface; counted from free PhSH's C bonded to 2 C and S; its sort is unchecked against measurements", "r²SCAN": -1.74, "RPBE": -1.76, "PBEsol": -1.55}, {"member": "bare Mo(110)", "note": "1s of C in C6H5S, bonded to 2 C and S, and to Mo of the surface; counted from free PhSH's C bonded to 2 C and S; its sort is unchecked against measurements", "r²SCAN": -2.01, "RPBE": -2.09, "PBEsol": -1.88}, {"member": "bare W(110)", "note": "1s of C in C6H5S, bonded to 2 C and S, and to W of the surface; counted from free PhSH's C bonded to 2 C and S; its sort is unchecked against measurements", "r²SCAN": -1.86, "RPBE": -1.96, "PBEsol": -1.8}], "agreement": {"margin": 0.1, "all methods": {"on_each_member's_sign": {"agree": 5, "disagree": 0}, "on_each_pair's_order": {"agree": 8, "disagree": 0, "too_close_to_tell": 2}}, "RPBE against r²SCAN": {"on_each_member's_sign": {"agree": 5, "disagree": 0}, "on_each_pair's_order": {"agree": 9, "disagree": 0, "too_close_to_tell": 1}, "mean_difference": -0.076, "mean_absolute_difference_as_percent_of_the_mean_size": 4.5, "mean_absolute_difference_in_changes_between_members_as_percent_of_their_mean_size": 15.7}, "PBEsol against r²SCAN": {"on_each_member's_sign": {"agree": 5, "disagree": 0}, "on_each_pair's_order": {"agree": 8, "disagree": 0, "too_close_to_tell": 2}, "mean_difference": 0.126, "mean_absolute_difference_as_percent_of_the_mean_size": 7.4, "mean_absolute_difference_in_changes_between_members_as_percent_of_their_mean_size": 21.6}}}, {"quantity": "shift from the substrate's own line, of a surface atom that the species has changed, in eV", "methods_and_checks": ["Plane-wave PAW DFT in VASP 6.6.1, as the difference of total energies with and without a core hole, corrected on a surface for the hole's periodic images. Each functional takes the same structure, which r²SCAN+rVV10 in our DFT code relaxed, mostly from a learned potential's proposal. Each element's binding energies are tied to one measured line, so the functionals' agreement on their size shows little, and it's their changes between members that test them. The runs have a frozen core, and on our test molecules r²SCAN's 2p shifts of Al, Si, P and S were on average 6 to 7% larger than all-electron PySCF's, by up to 0.6 eV, and some metals' were off by as large a share or more. A small shift whose initial- and final-state parts nearly cancel can be off by a larger one. A member with unlike atoms of an element gives the sort that its note names. Unless the quantity names an element, that atom can be of another element from one member to the next, as the one that binds comes first. Outside metals each face has its own zero, its vacuum level, so a change of binding energy between faces includes that of their potentials, and spectra wouldn't show it as it stands. Members can differ in their site and coverage, and their own records have the known errors."], "members": [{"member": "bare Co(0001)", "note": "2p3/2 of surface Co bonded to 9 Co, and to C of the species; its own record has a doubt; its sort is unchecked against measurements", "r²SCAN": -0.09, "RPBE": -0.18, "PBEsol": -0.19}, {"member": "bare Ru(0001)", "note": "3d5/2 of surface Ru bonded to 9 Ru, and to 2 C of the species; its sort is unchecked against measurements", "r²SCAN": -0.26, "RPBE": -0.23, "PBEsol": -0.22}, {"member": "Ru(0001), with a quarter layer of O in hcp hollows (2×2)", "note": "3d5/2 of surface Ru bonded to 9 Ru, and to 2 C of the species; its sort is unchecked against measurements", "r²SCAN": -0.39, "RPBE": -0.35, "PBEsol": -0.33}, {"member": "bare Mo(110)", "note": "3d5/2 of surface Mo bonded to 10 Mo, and to 3 C of the species; its sort is unchecked against measurements", "r²SCAN": -0.09, "RPBE": -0.11, "PBEsol": -0.1}, {"member": "bare W(110)", "note": "4f7/2 of surface W bonded to 10 W, and to C and S of the species; its sort is unchecked against measurements", "r²SCAN": 0.09, "RPBE": 0.08, "PBEsol": 0.07}], "agreement": {"margin": 0.1, "all methods": {"on_each_member's_sign": {"agree": 2, "disagree": 0, "too_close_to_tell": 3}, "on_each_pair's_order": {"agree": 8, "disagree": 0, "too_close_to_tell": 2}}, "RPBE against r²SCAN": {"on_each_member's_sign": {"agree": 2, "disagree": 0, "too_close_to_tell": 3}, "on_each_pair's_order": {"agree": 8, "disagree": 0, "too_close_to_tell": 2}, "mean_difference": -0.01, "mean_absolute_difference_as_percent_of_the_mean_size": 20.7, "mean_absolute_difference_in_changes_between_members_as_percent_of_their_mean_size": 27.4}, "PBEsol against r²SCAN": {"on_each_member's_sign": {"agree": 2, "disagree": 0, "too_close_to_tell": 3}, "on_each_pair's_order": {"agree": 8, "disagree": 0, "too_close_to_tell": 2}, "mean_difference": -0.006, "mean_absolute_difference_as_percent_of_the_mean_size": 25.0, "mean_absolute_difference_in_changes_between_members_as_percent_of_their_mean_size": 33.6}}}]}